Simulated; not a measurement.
{"formula": "EuHgGeSe4", "space_group": "Ama2", "property": "magnetic ordering temperature, exchange couplings and magnons", "method": {"name": "r²SCAN+U (U = 5.4 eV on Eu) linear response, with a classical Monte Carlo", "program": "The DFT code and UppASD 6.0.2", "known_error": "It gave 0.5 to 2.9 times the measured one, and came within a quarter for none."}, "notes": ["These values belong to the calculated collinear order, which may well not be the real one, and another order would have others.", "The spins are turned slightly, with all the electrons free to relax, and the energy is mapped on E = −Σ J e·e over pairs of unit vectors, so a positive J favours parallel spins.", "The model leaves out anisotropy, which can hold a collinear order against a small gain.", "The Curie–Weiss temperature is much rougher than an ordering temperature, and can have the wrong sign where couplings compete.", "A coupling's neighbours are the number of such pairs that an atom of its first site has, on average.", "With the same couplings, quantum spins S would have mean-field and Curie–Weiss temperatures (S + 1)/S times as large as these classical ones.", "The model leaves out the spins' dipolar energy, which matters where they order at a few kelvin.", "With a U the couplings and magnons may still be too strong. Classical spins order too low, which can hide that in the temperature.", "The values leave out spin–orbit coupling.", "The remaining notes are on the crystal's structure and ground state.", "r²SCAN can make the volume of a compound of divalent Eu 5% too small.", "r²SCAN puts europium's filled 4f states too high, so the real gap may be much wider than r²SCAN's.", "The ground state's band edges weren't searched for again with spin–orbit coupling, so its gap with that may be too wide. The ground state's two gaps alone don't show whether spin–orbit coupling has inverted the bands.", "With spin–orbit coupling a gap in r²SCAN+rVV10 is usually too narrow, unless the bands are inverted, so it needn't be nearer the real one than the gap without.", "r²SCAN+rVV10 can choose the wrong magnetic order, or give one to a crystal that really has none."], "caution": "Some of these results are doubtful; see the notes after them.", "structure": {"cell": {"a": 10.648, "b": 10.546, "c": 6.698}, "sites": [["Eu", "4a", 0, 0, 0], ["Hg", "4b", 0.25, 0.1722, 0.4454], ["Ge", "4b", 0.25, 0.2838, 0.985], ["Se", "4b", 0.25, 0.0869, 0.8052], ["Se", "4b", 0.25, 0.4382, 0.7346], ["Se", "8c", 0.0712, 0.2724, 0.1973]], "relaxed_in": "r²SCAN+rVV10", "starting_structure": "a calculated one from the Open Quantum Materials Database"}, "values": {"neel_temperature_K": null, "mean_field_temperature_K": null, "curie_weiss_temperature_K": -5.9, "model_keeps_the_order": false, "magnon_bandwidth_meV": null, "mean_spins_with_what_they_induce_μB": {"Eu": 7.0}, "chief_couplings": [{"pair": "Eu–Eu", "distance_Å": 5.32, "neighbours": 2, "spins": "opposed", "J_meV": -0.19}, {"pair": "Eu–Eu", "distance_Å": 6.25, "neighbours": 4, "spins": "half opposed", "J_meV": -0.26}, {"pair": "Eu–Eu", "distance_Å": 6.7, "neighbours": 2, "spins": "opposed", "J_meV": -0.03}, {"pair": "Eu–Eu", "distance_Å": 8.21, "neighbours": 8, "spins": "half opposed", "J_meV": -0.01}]}, "ground_state": {"method": "r²SCAN+rVV10", "program": "dft", "energy_above_hull_meV_per_atom": 0, "magnetic_order": "antiferromagnetic"}, "notes_on_the_results": {"notes": ["Europium's couplings are weak, so they can be sensitive to the PAW data, to the U, and to the orbitals on which that acts, which here are orthogonalised pseudo-atomic ones.", "In this calculation it is an insulator.", "All of one atom's couplings add up to: Eu +0.46 meV. In such a sum each counts as positive where it favours this order. The model fades them out between 7 and 14 Å, and each sum is of the faded ones, though the chief couplings are given whole. In the model, parallel spins lie 1.00 meV per spin above this order, with the structure held.", "Cooled in UppASD, the model ends in another collinear order, 0.41 meV per spin below this order. That gain is 64.0% of the cooled state's energy. In that state the Eu–Eu pairs at 6.25 Å that are parallel in this order have a mean cosine of −1.00, and the Eu–Eu pairs at 6.70 Å that are opposed in this order have a mean cosine of +1.00.", "In a classical Monte Carlo (UppASD) the cooled state orders at 3.4 K, against 5.0 K in mean field. Since that state isn't the collinear order that was calculated, neither of its temperatures is given as a value. Couplings from small turns may not hold so far from the calculated order, so they suggest only that turning some spins would lower it.", "The response is on a k-mesh of 36 points, with a smearing of 0.05 eV."]}, "run_times": {"this_property": ["r²SCAN+U single point (28 atoms, 24 k-points, spin-polarised, light settings): 21 s on 16 vCPUs (AMD EPYC).", "r²SCAN+U single point with exchange couplings (28 atoms, 36 k-points, spin-polarised): 33 min on 60 vCPUs (Intel Xeon).", "UppASD, classical Heisenberg Monte Carlo temperature scan with the model's ground state (4 spins and 132 couplings per cell, supercells of some thousands of spins): 97 s on 2 vCPUs (Intel Xeon).", "Together these used 33 vCPU-hours."]}}